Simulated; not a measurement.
{"title": "Condensation, on hydroxylated α-Al₂O₃(0001), with 15.3 bridging OH per nm²: first ZrCl₄ binds at O–H and loses Cl as HCl; then H₂O replaces the grafted group's Cl with OH, releasing HCl (three times); and in this step the grafted group loses OH as H₂O to another O–H", "sort": "condensation", "process": "Steps of this sort occur in a film's cross-linking during atomic layer deposition. These molecules and this surface are one of many combinations that were calculated for comparison, and need not be a working process.", "equation": "O–H* + O–Zr(OH)₃* → (O)₂Zr(OH)₂* + H₂O", "notation": "A star marks what is bound to the surface. The atoms before a grafted atom count the surface's hydrogens that its ligands have taken, and it may be bonded to more.", "surface": "hydroxylated α-Al₂O₃(0001), with 15.3 bridging OH per nm², carrying the product of O–H* + ZrCl₄ → O–ZrCl₃* + HCl, and then of O–ZrCl₃* + H₂O → O–ZrCl₂(OH)* + HCl, and then of O–ZrCl₂(OH)* + H₂O → O–ZrCl(OH)₂* + HCl, and then of O–ZrCl(OH)₂* + H₂O → O–Zr(OH)₃* + HCl. Its Zr atom is bonded to one O and two OH of the face's own", "molecules": ["ZrCl₄, zirconium tetrachloride", "H₂O, water"], "series": [{"series": "on several surfaces: first ZrCl₄ binds at X–H and loses Cl as HCl; then H₂O replaces the grafted group's Cl with OH, releasing HCl (three times); and in this step the grafted group loses OH as H₂O to another X–H", "what_changes": "the surface", "here": "hydroxylated α-Al₂O₃(0001), with 15.3 bridging OH per nm²"}, {"series": "on hydroxylated α-Al₂O₃(0001), with 15.3 bridging OH per nm²: first MCl₄ binds at O–H and loses Cl as HCl; then H₂O replaces the grafted group's Cl with OH, releasing HCl (three times); and in this step the grafted group loses OH as H₂O to another O–H", "what_changes": "the central atom M", "here": "Zr"}], "method": {"slab": "The slab was cut from the bulk crystal, with 4 Al–O₃–Al layers, of which the lowest is held. Each outer Al was replaced by three H. Its back is bare and relaxed. The cell has r²SCAN+rVV10's own lattice constants. For this record DFT relaxed all but the 35 held atoms of the slab's 160 (Al₄₉ZrH₂₃O₈₇), in a periodic cell of 12.58 by 12.58 Å at 120° (1.37 nm²) that is 22.5 Å high. Any DFT that went into making the slab beforehand, as for its lattice constants, was done in our DFT code, another plane-wave PAW code.", "dft": "Plane-wave PAW DFT in VASP 6.6.1, with a cutoff of 500 eV, the Γ point alone, Gaussian smearing of 0.01 eV and a dipole correction. Each gas is one molecule in a box, at the same cutoff. The PAW datasets are VASP's Al, H_GW, O_GW_new and Zr_sv_GW, whose projectors are applied in real space on slabs. Structures were converged on r²SCAN+rVV10's own forces, to 0.03 eV/Å unless a doubt says otherwise, by our optimiser, in which a learned potential only chooses the next point, or for some of this step's minima by a preconditioned L-BFGS on DFT's forces alone. Each energy is then a single point from a fresh start, with its total moment held at a whole number. Where a closed shell on a slab had orbitals that polarise easily, or a narrow gap, a start with opposed moments was tried too, and a triplet if that won, if the gap was narrow or, in r²SCAN+rVV10, if one atom had filled and empty levels close together. A molecule with a small gap was tried at other total moments. Other methods began from r²SCAN+rVV10's moments, and on a slab kept an open shell's total. The lowest state is given, and that search can miss a lower one. The values in HSE06-D3(BJ), rev-vdW-DF2 and RPBE are such single points on r²SCAN+rVV10's structures, and not those methods' own minima or saddles. RPBE has no dispersion term, so can put a state that dispersion binds, as it does a large adsorbed molecule, far too high. Short launches in RPBE start each run, seed its spins, and print the charges of r²SCAN+rVV10's orbitals, which they then hold still. Their energies and forces, of which VASP can warn, aren't used.", "search": "Paths were searched with the potential PET-MAD (PET-MAD-S 1.6, learned from r²SCAN without spin), with D3(BJ) added. From 30 choices of reacting atoms it relaxed 211 poses with the bonds half made, tried to climb from 32 of them to saddles, and drove the bonds from 20 other starts, and found 44 paths, repeats included. The choices were of these sorts: at an OH bonded to two Al and one Zr, with that group's own hydrogen; at an OH bonded to two Al, with that group's own hydrogen; at an OH bonded to two Al and one Zr, with the proton of a neighbour, an OH bonded to two Al; at an OH bonded to two Al and one Zr, with the proton of a neighbour, an OH bonded to two Al and one Zr; at an OH bonded to two Al, with the proton of a neighbour, an OH bonded to two Al. A second learned potential made 192 further searches for saddles. 10 of the lowest paths were then tried in DFT. The record gives one that runs downhill from the gas if there is one, and otherwise the lowest, preferring those without side reactions. Each saddle has a negative curvature in DFT, and was followed down on both sides. A lower path, or another reaction altogether, may exist. For the product, DFT also began from a like step's form, with this step's elements put in and relaxed on a learned potential.", "zero_point_terms": "They are harmonic, from the vibrations of 14 atoms at and around the reacting bonds, with all the others held. Each is for r²SCAN+rVV10's own states, and needn't suit a method whose value is between others. DFT's are from central differences of 0.03 Å, which soften the turning of an X–H, so that a free H₂'s or HF's reads up to about 200i cm⁻¹. "}, "known_errors": ["This sort of step hasn't been checked against measurements. Where 17 of our saddles' energies from the gas were set against experiments, mostly for small molecules on silicon and metals, r²SCAN+rVV10 was off by 0.38 eV on average (70% of their mean size), and too low in 16. On the same structures the error was 0.30 eV (55%) in rev-vdW-DF2, 0.28 eV (51%) in RPBE. These checks, and any counts of repeated searches, are from calculations in our DFT code, another code. On our DFT code's structures for 81 cases, VASP's barriers and energies differed from that code's by a mean 0.016 eV in r²SCAN+rVV10 (1.4% of their mean size), by 0.009 eV or less in HSE06-D3(BJ) and RPBE (under 1%), and by 0.031 eV in rev-vdW-DF2 (3%). In the 38 quickest of 64 cases that were repeated whole, r²SCAN+rVV10's values differed by a median 0.013 eV (1%). But three of those searches ended with another path or site, and had values up to fourfold, or 1.5 eV, apart.", "In 97 random steps of this kind, searched with one potential, a second search with twice the tries found a path more than 0.1 eV lower, or one with no barrier, in 16, where barriers averaged 0.9 eV. Three slower ones hadn't ended, and neither search can find a mechanism that wasn't among its routes.", "In our DFT code, a finer k-mesh moved barriers and reaction energies by under 0.01 eV on average (under 1%), and by 0.17 eV at most.", "Energies are electronic ones, extrapolated to no smearing, with no zero-point, thermal or entropy terms and no spin–orbit coupling. They hold for this slab and coverage, and the slab's size wasn't varied for this case."], "reacting_bonds": {"site_and_mechanism": "at an OH bonded to two Al and one Zr, with that group's own hydrogen", "bonds_to_form": ["H148–O156"], "bonds_to_break": ["O128–H148"], "bonds_free_to_break_or_stay": ["Zr152–O156"]}, "outcome": "One saddle was found on the path. The path's largest rise is from the surface before the step to the products apart.", "values": [{"quantity": "barrier", "definition": "The energy of the saddle less that of the surface before the step. The path itself starts 0.19 eV above the latter, and no barrier between those two was calculated.", "eV": {"r²SCAN+rVV10": 0.64, "HSE06-D3(BJ)": 0.66, "rev-vdW-DF2": 0.63, "RPBE": 0.75}, "agreement": "The slab's 3 methods with dispersion span 0.03 eV, or 5% of r²SCAN+rVV10's value.", "zero_point_term_to_add_eV": {"r²SCAN+rVV10": -0.11}}, {"quantity": "reverse barrier", "definition": "The energy of the saddle less that of the path's end.", "eV": {"r²SCAN+rVV10": 0.29, "HSE06-D3(BJ)": 0.33, "rev-vdW-DF2": 0.31, "RPBE": 0.41}, "agreement": "The slab's 3 methods with dispersion span 0.04 eV, or 14% of r²SCAN+rVV10's value.", "zero_point_term_to_add_eV": {"r²SCAN+rVV10": -0.11}}, {"quantity": "largest rise", "definition": "Each method's own largest rise from one state to a later one, between the reactants and the products, among the states that it calculated. In r²SCAN+rVV10 it's from the surface before the step to the products apart.", "eV": {"r²SCAN+rVV10": 1.45, "HSE06-D3(BJ)": 1.32, "rev-vdW-DF2": 1.31, "RPBE": 0.81}, "agreement": "The slab's 3 methods with dispersion span 0.14 eV, or 10% of r²SCAN+rVV10's value.", "zero_point_term_to_add_eV": {"r²SCAN+rVV10": -0.09}}, {"quantity": "reaction energy", "definition": "The energy of the products apart less that of the surface before the step. It's negative where the step releases energy. The surface after was relaxed from this path's end, and may not be in its lowest form.", "eV": {"r²SCAN+rVV10": 1.45, "HSE06-D3(BJ)": 1.32, "rev-vdW-DF2": 1.31, "RPBE": 0.81}, "agreement": "The slab's 3 methods with dispersion agree on the sign, and span 0.14 eV, or 10% of r²SCAN+rVV10's value. RPBE, without dispersion, has the same sign as r²SCAN+rVV10.", "zero_point_term_to_add_eV": {"r²SCAN+rVV10": -0.09}}, {"quantity": "reaction energy to the lowest product found", "definition": "The same equation's energy, to the lowest product found, which DFT relaxed from a form that this or a like step had reached. This case's series take this value. Its route or site, before it relaxed: with the Zr in the next hollow, still on its first anchor, and several of the face's OH groups turned. In it O113 is bonded to H154, Al109, Al99 and Zr152; O132 is bonded to Al106, Al104 and Zr152; Zr152 is bonded to O132, O121, O153, O156 and O113; O156 is bonded to H158 and Zr152.", "eV": {"r²SCAN+rVV10": 0.97, "HSE06-D3(BJ)": 0.88, "rev-vdW-DF2": 0.93, "RPBE": 0.6}, "agreement": "The slab's 3 methods with dispersion agree on the sign, and span 0.09 eV, or 9% of r²SCAN+rVV10's value. RPBE, without dispersion, has the same sign as r²SCAN+rVV10."}, {"quantity": "reaction energy before anything leaves", "definition": "The energy of the path's end less that of the surface before the step.", "eV": {"r²SCAN+rVV10": 0.35, "HSE06-D3(BJ)": 0.33, "rev-vdW-DF2": 0.33, "RPBE": 0.34}, "agreement": "The slab's 3 methods with dispersion agree on the sign, and span 0.02 eV, or 6% of r²SCAN+rVV10's value. RPBE, without dispersion, has the same sign as r²SCAN+rVV10.", "zero_point_term_to_add_eV": {"r²SCAN+rVV10": 0.0}}, {"quantity": "desorption energy of what leaves", "definition": "The energy of the products apart less that of the path's end. It includes the surface's relaxation afterwards, and no barrier to it was searched for.", "eV": {"r²SCAN+rVV10": 1.09, "HSE06-D3(BJ)": 0.98, "rev-vdW-DF2": 0.98, "RPBE": 0.47}, "agreement": "The slab's 3 methods with dispersion agree on the sign, and span 0.11 eV, or 10% of r²SCAN+rVV10's value. RPBE, without dispersion, has the same sign as r²SCAN+rVV10.", "zero_point_term_to_add_eV": {"r²SCAN+rVV10": -0.09}}], "rate_constants": {"about": "log₁₀ of rates in s⁻¹ over one saddle at one site, by harmonic transition-state theory. Each takes its method's energies, and r²SCAN+rVV10's quantum vibrations of the atoms that the zero-point terms cover, with those under 50 cm⁻¹ raised to that. The spread is that of the methods with dispersion. It isn't the whole error, since tunnelling, other paths, anharmonic motion and the other atoms' entropy are left out. None is given where a barrier is too low for the theory, or from a molecule that the method binds by under 3kT. They haven't been checked against measurements, and aren't rates of growth or etching.", "tables": [{"of": "From the surface before the step over the saddle. The products lie above this saddle, so the whole step can be far slower.", "rates": [{"celsius": 100, "log10_per_second": {"r²SCAN+rVV10": 5.9, "HSE06-D3(BJ)": 5.6, "rev-vdW-DF2": 6.0, "RPBE": 4.4}, "spread_in_decades": 0.4}, {"celsius": 200, "log10_per_second": {"r²SCAN+rVV10": 7.4, "HSE06-D3(BJ)": 7.3, "rev-vdW-DF2": 7.5, "RPBE": 6.3}, "spread_in_decades": 0.2}, {"celsius": 300, "log10_per_second": {"r²SCAN+rVV10": 8.5, "HSE06-D3(BJ)": 8.3, "rev-vdW-DF2": 8.6, "RPBE": 7.5}, "spread_in_decades": 0.3}, {"celsius": 400, "log10_per_second": {"r²SCAN+rVV10": 9.2, "HSE06-D3(BJ)": 9.1, "rev-vdW-DF2": 9.3, "RPBE": 8.4}, "spread_in_decades": 0.2}]}, {"of": "Backwards from the path's end over the saddle. The molecule can desorb instead, so this doesn't rank gases by how readily they react.", "rates": [{"celsius": 100, "log10_per_second": {"r²SCAN+rVV10": 10.3, "HSE06-D3(BJ)": 9.7, "rev-vdW-DF2": 10.0, "RPBE": 8.6}, "spread_in_decades": 0.6}, {"celsius": 200, "log10_per_second": {"r²SCAN+rVV10": 10.8, "HSE06-D3(BJ)": 10.4, "rev-vdW-DF2": 10.6, "RPBE": 9.5}, "spread_in_decades": 0.4}, {"celsius": 300, "log10_per_second": {"r²SCAN+rVV10": 11.2, "HSE06-D3(BJ)": 10.8, "rev-vdW-DF2": 11.0, "RPBE": 10.1}, "spread_in_decades": 0.4}, {"celsius": 400, "log10_per_second": {"r²SCAN+rVV10": 11.4, "HSE06-D3(BJ)": 11.1, "rev-vdW-DF2": 11.3, "RPBE": 10.5}, "spread_in_decades": 0.3}]}]}, "notes": ["HSE06-D3(BJ)'s exact exchange is on VASP's coarser grid (PRECFOCK = Fast). "], "states": {"about": "All of these are r²SCAN+rVV10's, unless a key names another method. An atom's number is its place in the cell, and a bonded neighbour is any atom within about 1.3 times the sum of the covalent radii, which at a saddle can be a mere contact. Energies count from the surface before the step, with any arriving gas far away. An imaginary wavenumber is from DFT's curvature along a direction that the optimiser's model gave, so its size is roughly a lower limit. Stiff vibrations are the harmonic ones above 1300 cm⁻¹, of the atoms around the reacting bonds alone. A slab's gap and edges are those of the whole thin slab at its k-points, surface states and underside included, so they aren't the material's own. Where a molecule has no bound empty level, its LUMO is a state of its box. The dipole is the whole cell's, and is positive where its positive end is on top. Bader's charges are from VASP's smooth valence density, in basins that critic2 found, and in tests lay up to 0.23 e from those of our DFT code (about 6% of Si's, and 10% of H's). ", "in_order": [{"state": "the surface before the step", "is": "a minimum", "energy_eV": 0.0, "lengths_Å": {"H148–O156": 4.8, "O128–H148": 0.98, "Zr152–O156": 2.04}, "stiff_vibrations_per_cm": [3452, 3464, 3840, 3857, 3860], "bonded_neighbours_Å": {"O128": "H148 0.98, Al109 1.87, Al100 2.01, Zr152 2.29", "H148": "O128 0.98", "Zr152": "O159 2.00, O153 2.01, O121 2.02, O156 2.04, O128 2.29, O114 2.38", "O156": "H158 0.96, Zr152 2.04"}, "bader_charges_e": {"O128": -1.51, "H148": 0.69, "Zr152": 2.68, "O156": -1.33}, "gap_eV": {"r²SCAN+rVV10": 5.04, "HSE06-D3(BJ)": 5.78}, "band_edges_from_the_vacuum_eV": {"r²SCAN+rVV10": {"highest_filled": -5.91, "lowest_empty": -0.87}, "HSE06-D3(BJ)": {"highest_filled": -6.69, "lowest_empty": -0.91}}, "dipole_e_Å": 0.59}, {"state": "the path's start", "is": "a minimum", "energy_eV": 0.19, "lengths_Å": {"H148–O156": 2.71, "O128–H148": 0.97, "Zr152–O156": 1.98}}, {"state": "the saddle", "is": "a saddle", "energy_eV": 0.64, "lengths_Å": {"H148–O156": 1.21, "O128–H148": 1.22, "Zr152–O156": 2.19}, "angles_deg": {"O128–H148–O156": 149, "Zr152–O156–H148": 74}, "imaginary_wavenumber_per_cm": 723, "stiff_vibrations_per_cm": [1451, 1741, 3585, 3730, 3871, 3919], "bonded_neighbours_Å": {"O128": "H148 1.22, Al109 1.81, Al100 1.93, Zr152 2.20", "H148": "O156 1.21, O128 1.22, Zr152 2.19", "Zr152": "O153 1.95, O121 1.98, O159 2.00, O156 2.19, O128 2.20, O114 2.39, H148 2.19", "O156": "H158 0.97, H148 1.21, Zr152 2.19"}, "bader_charges_e": {"O128": -1.5, "H148": 0.63, "Zr152": 2.67, "O156": -1.32}, "gap_eV": {"r²SCAN+rVV10": 5.12, "HSE06-D3(BJ)": 5.85}, "dipole_e_Å": 0.51}, {"state": "the path's end", "is": "a minimum", "energy_eV": 0.35, "lengths_Å": {"H148–O156": 0.96, "O128–H148": 3.09, "Zr152–O156": 2.35}, "stiff_vibrations_per_cm": [1654, 3051, 3580, 3802, 3864, 3903], "bonded_neighbours_Å": {"O128": "Al109 1.80, Al100 1.89, Zr152 2.05", "H148": "O156 0.96", "Zr152": "O153 1.98, O121 1.99, O159 2.02, O128 2.05, O114 2.32, O156 2.35", "O156": "H148 0.96, H158 1.00, Zr152 2.35"}, "bader_charges_e": {"O128": -1.52, "H148": 0.64, "Zr152": 2.68, "O156": -1.31}, "gap_eV": {"r²SCAN+rVV10": 4.98, "HSE06-D3(BJ)": 5.71}, "dipole_e_Å": 0.66}, {"state": "the surface after the step", "is": "a minimum", "stiff_vibrations_per_cm": [3638, 3861, 3874], "bonded_neighbours_Å": {"O128": "Al109 1.81, Al100 1.96, Zr152 1.97", "Zr152": "O121 1.96, O128 1.97, O153 1.99, O159 2.01, O114 2.38"}, "bader_charges_e": {"O128": -1.46, "Zr152": 2.61}, "gap_eV": {"r²SCAN+rVV10": 5.01, "HSE06-D3(BJ)": 5.83}, "band_edges_from_the_vacuum_eV": {"r²SCAN+rVV10": {"highest_filled": -6.06, "lowest_empty": -1.04}, "HSE06-D3(BJ)": {"highest_filled": -6.82, "lowest_empty": -0.99}}, "dipole_e_Å": 0.47}, {"state": "the leaving gas", "is": "a molecule of H₂O", "lengths_Å": {"H148–O156": 0.96}, "stiff_vibrations_per_cm": [1633, 3777, 3881], "bonded_neighbours_Å": {"H148": "O156 0.96", "O156": "H148 0.96, H158 0.96"}, "bader_charges_e": {"H148": 0.61, "O156": -1.23}, "homo_lumo_gap_eV": {"r²SCAN+rVV10": 7.2, "HSE06-D3(BJ)": 7.96}}]}, "structures": {"about": "Positions in Å of the reacting groups and the atoms that hold them, with the vacuum along +z. The slab is periodic in its plane, so two bonded atoms may be printed a cell apart. The minima and saddles are r²SCAN+rVV10's.", "the path's start": "Al100 1.76 5.18 11.30; Al109 3.56 3.07 11.68; O114 1.64 6.68 12.67; O121 0.68 4.35 12.61; O128 3.16 4.62 12.61; H148 4.01 5.07 12.71; Zr152 1.66 4.93 14.32; O153 0.13 5.62 15.37; O156 3.12 6.03 15.08; H158 3.52 6.81 14.69; O159 2.08 3.07 15.03", "the saddle": "Al100 1.78 5.17 11.32; Al109 3.57 3.13 11.72; O114 1.65 6.68 12.72; O121 0.60 4.33 12.63; O128 3.10 4.63 12.62; H148 3.68 5.15 13.55; Zr152 1.62 4.84 14.24; O153 0.47 5.87 15.43; O156 3.64 5.57 14.68; H158 3.82 6.52 14.58; O159 1.90 3.06 15.11", "the path's end": "Al100 1.79 5.16 11.30; Al109 3.56 3.18 11.73; O114 1.63 6.72 12.71; O121 0.60 4.33 12.66; O128 3.11 4.71 12.57; H148 4.27 5.85 15.20; Zr152 1.80 4.90 14.14; O153 0.59 5.77 15.43; O156 3.49 6.34 14.92; H158 3.80 6.88 14.14; O159 2.49 3.28 15.13"}, "run_times": ["search for the lowest product with the learned potential PET-MAD and D3(BJ), 5 runs (159 to 162 atoms): 399 to 972 s each on 16 vCPUs (AMD EPYC, Intel Xeon).", "first guesses at the step's saddles with the learned potential PET-MAD and D3(BJ), 5 runs (159 to 162 atoms): 411 to 883 s each on 16 vCPUs (AMD EPYC, Intel Xeon).", "relaxations with a learned potential, and not DFT, 5 runs (157 to 160 atoms): 25 to 58 s each on one shared H100.", "checks of the proposed structures with the learned potential PET-MAD and D3(BJ), 6 runs (159 to 162 atoms): 37 to 227 s each on 8 vCPUs (AMD EPYC, Intel Xeon).", "r²SCAN+rVV10 relaxation in VASP, with the learned potential PET-MAD choosing the steps (154 atoms): 700 s on 16 vCPUs (AMD EPYC).", "r²SCAN+rVV10 single point in VASP, after a rough start in RPBE, 31 runs (154 to 160 atoms): 243 to 901 s each on 32 vCPUs (AMD EPYC, Intel Xeon).", "r²SCAN+rVV10 relaxation of a molecule in VASP, with the learned potential PET-MAD choosing the steps, 3 runs (3 to 5 atoms): 87 to 318 s each on 8 vCPUs (AMD EPYC, Intel Xeon).", "r²SCAN+rVV10 single point of a molecule in VASP, after a rough start in RPBE, 3 runs (3 to 5 atoms): 86 to 165 s each on 8 vCPUs (AMD EPYC, Intel Xeon).", "r²SCAN+rVV10 relaxation in VASP, with the learned potential PET-MAD choosing the steps, 26 runs (157 to 160 atoms): 301 to 1,530 s each on 32 vCPUs (AMD EPYC, Intel Xeon).", "relaxations with the learned potential PET-MAD and D3(BJ), 5 runs (157 to 160 atoms): 181 to 217 s each on 16 vCPUs (Intel Xeon).", "search for the step's paths with the learned potential PET-MAD and D3(BJ) (160 atoms): 4,478 s on 16 vCPUs (AMD EPYC).", "searches for saddles and their ends with a learned potential, and not DFT, 3 runs (160 atoms): 42 to 288 s each on one shared H100.", "turning groups about their bonds, with no energies: 3 s on 4 vCPUs (AMD EPYC).", "r²SCAN+rVV10 search for saddles and their ends in VASP, with the learned potential PET-MAD choosing the steps (160 atoms): 13,544 s on 32 vCPUs (AMD EPYC).", "r²SCAN+rVV10 relaxation in VASP, by a preconditioned L-BFGS (157 atoms): 1,109 s on 32 vCPUs (AMD EPYC).", "rev-vdW-DF2 single point in VASP, after a rough start in RPBE, 5 runs (157 to 160 atoms): 240 to 402 s each on 16 vCPUs (AMD EPYC, Intel Xeon).", "RPBE single point in VASP, after a rough start in RPBE, 5 runs (157 to 160 atoms): 246 to 283 s each on 16 vCPUs (AMD EPYC, Intel Xeon).", "HSE06-D3(BJ) single point in VASP, after a rough start in RPBE, 5 runs (157 to 160 atoms): 823 to 1,010 s each on 32 vCPUs (AMD EPYC, Intel Xeon).", "rev-vdW-DF2 single point of a molecule in VASP, after a rough start in RPBE (3 atoms): 31 s on 8 vCPUs (AMD EPYC).", "RPBE single point of a molecule in VASP, after a rough start in RPBE (3 atoms): 20 s on 8 vCPUs (Intel Xeon).", "HSE06-D3(BJ) single point of a molecule in VASP, after a rough start in RPBE (3 atoms): 23 s on 8 vCPUs (AMD EPYC).", "r²SCAN+rVV10 force constants by finite differences in VASP, 4 runs (157 to 160 atoms): 6,446 to 11,625 s each on 32 vCPUs (AMD EPYC).", "r²SCAN+rVV10 force constants by finite differences in VASP (3 atoms): 380 s on 8 vCPUs (AMD EPYC)."]}